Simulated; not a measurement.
{"formula": "SiSeS", "space_group": "Ima2", "property": "Seebeck coefficient against doping and temperature", "of": {"carriers": "electrons"}, "method": {"name": "Boltzmann equation at a constant relaxation time, on r²SCAN's bands with spin–orbit coupling and without rVV10", "program": "The DFT code and BoltzTraP2 26.3.1", "known_error": "In our only tests with gaps over 1 eV in r²SCAN, on three oxides and TiCoSb, whose gaps reach 2.2 eV, it fell short of all 14 measured coefficients, typically by a third."}, "notes": ["BoltzTraP2 interpolated the bands from 186 k-points that symmetry leaves distinct, and misses further points near the edges by about 1 meV.", "Each mass is that of one parabolic band with as many electrons and the same conductivity or Seebeck coefficient.", "The values without an axis are for grains of all orientations side by side.", "While one sign of carrier conducts, the coefficient depends on how the relaxation time changes with energy, and not on its length. The second set of values has scattering in proportion to the density of states, which in doped crystals missed measurements by more, nearly always falling short, and sometimes had the wrong sign.", "The highest power factor is sought among the dopings of 10¹⁷ to 10²¹ per cm³ that give the coefficient the carriers' own sign, and leave the Fermi level within 0.5 eV of the gap.", "Doping only moves the Fermi level in the static crystal's bands, which is crude at 10²¹ per cm³. Phonon drag and polarons are left out, and whether the crystal can be so doped or so heated isn't calculated.", "The remaining notes are on the crystal's structure and ground state.", "The gap in r²SCAN+rVV10 is typically 20 to 30% too narrow, by our tests."], "structure": {"cell": {"a": 5.672, "b": 5.731, "c": 9.7}, "sites": [["Si", "4a", 0, 0, 0], ["Se", "4b", 0.25, 0.2289, 0.1238], ["S", "4b", 0.25, 0.6974, 0.383]], "relaxed_in": "r²SCAN+rVV10", "starting_structure": "a calculated one from the Open Quantum Materials Database"}, "values": {"net_doping_per_cm3": [1e+18, 1e+19, 1e+20, 1e+21], "seebeck_coefficient_microvolt_per_K": {"300 K": [-502, -305, -126, -33], "600 K": [-587, -390, -199, -66], "900 K": [-642, -444, -251, -98]}, "seebeck_coefficient_with_scattering_by_density_of_states_microvolt_per_K": {"300 K": [-462, -267, -95, -11], "600 K": [-543, -346, -158, -23], "900 K": [-590, -392, -198, -38]}, "seebeck_coefficient_by_axis_microvolt_per_K": {"a": {"300 K": [-535, -338, -150, -48], "600 K": [-625, -427, -234, -94], "900 K": [-687, -489, -294, -135]}, "b": {"300 K": [-500, -304, -124, -27], "600 K": [-584, -386, -195, -54], "900 K": [-633, -435, -241, -80]}, "c": {"300 K": [-496, -299, -120, -29], "600 K": [-580, -382, -192, -61], "900 K": [-633, -435, -242, -93]}}, "conductivity_over_relaxation_time_1e18_per_ohm_m_s": {"300 K": [0.034, 0.34, 3.3, 28], "600 K": [0.032, 0.32, 3.2, 27], "900 K": [0.031, 0.31, 3.0, 26]}, "conductivity_over_relaxation_time_by_axis_1e18_per_ohm_m_s": {"a": {"300 K": [0.01, 0.1, 1.2, 19], "600 K": [0.013, 0.13, 1.4, 19], "900 K": [0.015, 0.15, 1.5, 19]}, "b": {"300 K": [0.044, 0.44, 4.3, 33], "600 K": [0.042, 0.42, 4.1, 32], "900 K": [0.039, 0.39, 3.8, 29]}, "c": {"300 K": [0.047, 0.47, 4.4, 32], "600 K": [0.043, 0.42, 4.1, 31], "900 K": [0.039, 0.39, 3.8, 30]}}, "fermi_level_above_the_conduction_band_bottom_eV": {"300 K": [-0.09, -0.03, 0.06, 0.32], "600 K": [-0.23, -0.11, 0.03, 0.31], "900 K": [-0.39, -0.21, -0.02, 0.29]}, "conductivity_mass_in_electron_masses": {"300 K": [0.83, 0.84, 0.85, 1.0], "600 K": [0.87, 0.87, 0.89, 1.0], "900 K": [0.92, 0.92, 0.93, 1.1]}, "seebeck_mass_in_electron_masses": {"300 K": [1.1, 1.1, 1.0, 1.1], "600 K": [1.0, 1.0, 1.0, 1.1], "900 K": [1.1, 1.1, 1.1, 1.2]}, "highest_power_factor_over_relaxation_time_1e10_W_per_m_K2_s": {"300 K": 5.3, "600 K": 14, "900 K": 25}, "doping_at_that_power_factor_per_cm3": {"300 K": 8e+19, "600 K": 2e+20, "900 K": 6e+20}, "seebeck_coefficient_at_that_power_factor_microvolt_per_K": {"300 K": -141, "600 K": -138, "900 K": -123}, "gap_of_these_bands_eV": 2.55}, "ground_state": {"method": "r²SCAN+rVV10", "program": "dft", "energy_above_hull_meV_per_atom": 15, "magnetic_order": "none"}, "notes_on_the_results": {"notes": ["The bands have a gap of 2.55 eV, against a gap of 2.56 eV without spin–orbit coupling.", "Within 0.3 eV of their bottom, the conduction bands have minima at the zone-boundary point k = (0, 0, 1) (one valley). Here k is in the reciprocal axes of the conventional cell. Valleys with a barrier of under 15 meV between them count as one."]}, "run_times": {"this_property": ["r²SCAN single point, 2 runs (6 atoms): 5 s (72 k-points) and 15 s (245 k-points) on 4 vCPUs (AMD EPYC).", "r²SCAN single point with band energies, 2 runs (6 atoms, 72 k-points): 11 s (bands at 11 k-points) and 18 s (bands at 78 k-points) on 4 vCPUs (AMD EPYC).", "r²SCAN+SOC single point with band energies, 3 runs (6 atoms, 72 k-points): from 6 s (bands at 31 k-points) to 28 s (bands at 147 k-points) on 16 vCPUs, summing to 48 s.", "BoltzTraP2, band interpolation and Boltzmann transport (6 atoms, 12 bands, 186 irreducible k-points): 5 s on 4 vCPUs (AMD EPYC).", "BoltzTraP2, band interpolation and search for valleys (6 atoms, 12 bands, 186 irreducible k-points): 3 s on 4 vCPUs (AMD EPYC).", "Together these used 17 vCPU-minutes."]}}